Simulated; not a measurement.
{"formula": "Na3Pm2AcSe6", "space_group": "C2/m", "property": "band gap", "method": {"name": "HSE06, without phonons or spin–orbit coupling, but for the values that name the coupling", "program": "our DFT code", "known_error": "In our tests on six semiconductors with 4f electrons in the core, HSE06's gap was narrower than the measured one, mostly an edge of absorption, by 0.35 eV on average and by up to 0.6."}, "notes": ["HSE06's band edges were sought on its k-mesh, at points where the ground state's bands lie at or near their edges, and where its own levels pointed to a narrower gap. So a place that symmetry doesn't fix is usually taken from those bands, and is only rough.", "Real 4f levels can lie within the gap, and absorb light below it.", "Coordinates of k are in the reciprocal axes of the conventional cell.", "The remaining notes are on the crystal's structure and ground state.", "Pm is calculated as trivalent, with its 4f electrons held in the core, so their moment and levels are left out. Its PAW file is pslibrary's, regenerated with an added f projector that was set by agreement with VASP.", "The ground state's values with spin–orbit coupling are our DFT code's without it, plus the changes that VASP finds in r²SCAN, since our DFT code can't add it with our PAW files that hold 4f electrons in the core."], "caution": "The crystal's structure or ground state is in some doubt; see the notes after the results.", "values": {"band_gap_eV": 2.71, "gap_type": "indirect", "valence_top_at": "near k = (0, 0.33, 0)", "conduction_bottom_at": "zone-boundary point k = (0, 1, 0)", "least_direct_gap_eV": 3.05, "least_direct_gap_at": "zone-boundary point k = (0.5, 0.5, −0.5)", "band_gap_with_spin_orbit_eV": 2.6, "least_direct_gap_with_spin_orbit_eV": 3.0}, "structure": {"cell": {"a": 7.464, "b": 12.932, "c": 7.315, "beta": 109.93}, "sites": [["Na", "2a", 0, 0, 0], ["Na", "4g", 0, 0.334, 0], ["Pm", "4h", 0, 0.1669, 0.5], ["Ac", "2d", 0, 0.5, 0.5], ["Se", "4i", 0.2347, 0, 0.7432], ["Se", "8j", 0.2462, 0.1732, 0.2587]], "relaxed_in": "r²SCAN+rVV10", "starting_structure": "a calculated one from the Alexandria database"}, "ground_state": {"method": "r²SCAN+rVV10", "program": "our DFT code", "energy_above_hull_meV_per_atom": 7, "band_gap_eV": 2.28, "band_gap_with_spin_orbit_eV": 2.17, "magnetic_order_without_4f_moments": "none"}, "notes_on_the_results": {"notes": ["The gap with spin–orbit coupling is HSE06's, less the 0.11 eV that the coupling takes from the gap in VASP's r²SCAN on this structure. That is only an estimate, and may be too wide, since VASP's band edges weren't searched for. The least direct gap with it is estimated in the same way. The coupling can't be added in our DFT code, since our PAW files with 4f electrons in the core are only scalar-relativistic.", "The remaining notes are on the crystal's structure and ground state.", "The ground state's band edges weren't searched for again with spin–orbit coupling, so its gap with that may be too wide."]}, "run_times": {"this_property": ["Our DFT code, HSE06 single point with band energies (12 atoms, 30 k-points, bands at 5 k-points): 3.7 min on 32 vCPUs (Intel Xeon)."]}}